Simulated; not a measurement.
{"material": "amorphous Zn₅₇Ga₃₂Hf₁₁ oxide", "family": "amorphous oxide semiconductors", "design": {"base": "Zn", "second": "Ga", "second_percent": 32, "third": "Hf", "third_percent": 11, "fourth": null, "fourth_percent": 0}, "nominal_atomic_percent": {"Ga": 14.1, "Hf": 4.85, "O": 55.95, "Zn": 25.11}, "method": "One cell of this glass, which learned potentials quenched from the melt and DFT then relaxed. One cell's values scatter about the glass's. Springs kept the hot anions from pairing. So fast a quench leaves more disorder than a real glass has, and the composition may really crystallise or unmix. VASP then calculated the cells in r²SCAN+rVV10 at one k-point, without spin. A cell counts as relaxed if no force is over 0.15 eV/Å. A learned potential proposes how the ions follow a strain or a field, and directions in which it slides are pinned. That can leave one cell's modulus a fifth too high. The moduli are Voigt's averages, an upper bound. Neighbours are counted within 1.32 times the cation's usual distance to its three nearest anions, and their means are over the cations. The mean bond length averages each kind of bond's median. The formation energy is from the elements' crystals and molecules, whose runs had their own cutoff and k-meshes, with no correction. The electrons' responses are plain r²SCAN's. ε∞ is from our DFT code, by perturbation theory on a 3×3×3 mesh, with the cells as VASP had relaxed them. The ions' part of κ is VASP's, with Born charges from a finite field at one k-point. The spectrum is VASP's, of independent electrons on a 3×3×3 mesh, with the empty bands raised by HSE06's shift. Tauc's line is fitted where α is 30,000 to 200,000 per cm, and no gap is given where it ends well below the cells' lowest transitions. The index is at 633 nm, from our DFT code's ε∞, with that spectrum's dispersion.", "check_against_measurements": {"summary": "Against measurements on dense films and bulk glasses of oxides and oxynitrides, this method's mean error, and its root-mean-square error in a change, were: density 1% low and 5% (45 cases); Young's modulus 18% low and 21% (29 cases); index 1% high and 3% (34 cases); dielectric constant κ 3% low and 37% (76 cases); Tauc gap 13% low and 23% (31 cases, and 1 with no value). Over amorphous materials of all sorts, they were 1% high and 2% for 50 bond lengths, and 1% high and 13% for 53 coordination numbers. No formation energy or thermal conductivity was compared. Those cases had ε∞ from VASP's finite field at one k-point, so the index and κ with our DFT code's ε∞ haven't been compared with measurements.", "properties": {"density": {"bar": "met", "least_change_taken_as_resolved": "12%"}, "Young's modulus": {"bar": "missed, with an error in a change of 21% (23% among films), against a bar of 11% and 64% for predicting no change", "least_change_taken_as_resolved": "26%"}, "refractive index": {"bar": "missed, with an error in a change of 4.1% among films, against a bar of 3.5% and 19% for predicting no change", "least_change_taken_as_resolved": "7%"}, "dielectric constant κ": {"bar": "missed, with an error in a change of 37% (45% among films), against a bar of 15% and 90% for predicting no change", "least_change_taken_as_resolved": "57%"}, "mean bond length": {"bar": "missed, with an error in a change of 2.7% among films, against a bar of 2% and 22% for predicting no change", "least_change_taken_as_resolved": "4%"}, "mean coordination number": {"bar": "missed, with an error in a change of 13% (15% among films), against a bar of 10% and 69% for predicting no change", "least_change_taken_as_resolved": "17%"}}}, "atoms_in_the_cell": {"Ga": 14, "Hf": 5, "O": 56, "Zn": 25}, "density_g_per_cm3": 5.951, "youngs_modulus_gpa": 104.477, "mean_coordination": 4.614, "mean_bond_length_angstrom": 1.972, "formation_energy_ev_per_atom": -2.028, "static_dielectric_constant": 12.633, "refractive_index": 1.993, "bulk_modulus_gpa": 95.952, "shear_modulus_gpa": 39.619, "electronic_dielectric_constant": 3.836, "hse06_gap_between_levels_at_gamma_ev": 3.254, "failures": [], "structure_from_the_learned_potential": {"cubic_cell_side_angstrom": 10.836, "positions_angstrom": {"Ga": [[8.699, 7.981, 7.301], [6.677, 6.968, 1.729], [5.758, 8.632, 8.167], [2.872, 1.784, 5.074], [10.465, 2.391, 8.632], [4.785, 3.839, 7.509], [4.462, 6.272, 10.013], [5.738, 5.064, 4.011], [6.896, 5.811, 6.915], [10.076, 6.201, 5.138], [2.274, 1.034, 9.886], [2.502, 8.198, 3.247], [2.96, 2.485, 1.602], [2.392, 10.722, 2.304]], "Hf": [[4.861, 0.631, 7.293], [8.4, 4.034, 2.967], [1.255, 4.3, 10.548], [5.993, 1.952, 1.747], [8.357, 3.21, 10.609]], "O": [[7.0, 7.28, 8.07], [7.184, 5.763, 3.103], [8.979, 2.502, 4.219], [6.204, 10.35, 8.832], [4.232, 1.012, 1.11], [6.536, 4.02, 6.848], [0.784, 3.978, 8.614], [2.716, 5.742, 10.469], [10.467, 2.701, 10.646], [4.382, 7.917, 9.194], [2.759, 1.478, 3.249], [5.803, 6.326, 5.485], [2.898, 0.313, 6.262], [10.023, 5.186, 3.635], [1.423, 2.724, 5.593], [9.166, 10.122, 2.861], [2.926, 7.737, 4.943], [10.316, 0.211, 5.715], [3.434, 4.831, 6.835], [8.646, 6.068, 6.362], [5.126, 6.375, 0.912], [8.134, 2.287, 1.742], [4.949, 9.43, 6.722], [3.975, 5.156, 3.77], [0.089, 5.832, 0.412], [6.306, 0.718, 3.417], [8.003, 7.618, 0.648], [8.585, 4.707, 1.124], [6.453, 3.381, 3.579], [3.578, 10.78, 9.178], [10.436, 7.974, 5.33], [9.126, 9.7, 8.053], [6.578, 10.681, 0.949], [1.718, 9.005, 7.452], [5.148, 4.865, 9.109], [1.265, 8.844, 10.336], [3.65, 9.37, 2.314], [6.893, 1.046, 6.564], [8.608, 1.813, 9.025], [4.686, 2.254, 8.446], [9.711, 3.085, 7.045], [4.536, 3.522, 1.508], [9.387, 10.281, 10.714], [1.716, 3.903, 1.719], [4.543, 2.188, 5.805], [8.668, 4.736, 9.317], [1.58, 0.728, 0.834], [1.286, 9.614, 3.309], [0.826, 0.958, 8.7], [0.504, 5.675, 6.41], [7.787, 8.874, 5.93], [6.292, 8.297, 2.954], [6.461, 2.569, 10.677], [2.048, 6.746, 2.229], [2.723, 2.759, 10.397], [10.039, 7.249, 8.451]], "Zn": [[3.624, 6.077, 5.449], [0.931, 10.774, 6.988], [8.482, 10.643, 6.37], [7.837, 2.642, 7.356], [3.14, 9.197, 6.082], [8.242, 9.477, 1.291], [3.655, 5.38, 1.878], [2.733, 8.953, 9.13], [10.387, 9.585, 4.238], [10.423, 2.206, 5.404], [8.417, 0.909, 3.278], [0.692, 7.514, 7.007], [8.051, 10.784, 9.347], [10.391, 9.023, 9.475], [5.496, 9.961, 2.499], [0.61, 5.394, 2.395], [1.643, 4.155, 6.825], [9.046, 6.221, 10.633], [5.141, 10.769, 10.487], [10.521, 0.791, 0.489], [1.504, 7.247, 0.388], [6.656, 8.039, 4.748], [6.268, 1.944, 4.92], [4.709, 3.3, 10.223], [9.904, 5.148, 7.855]]}}, "structure_relaxed_by_dft": {"cubic_cell_side_angstrom": 10.707, "positions_angstrom": {"Ga": [[8.579, 7.789, 7.539], [6.72, 6.875, 2.086], [5.803, 8.519, 7.978], [2.804, 1.784, 4.912], [10.298, 2.362, 8.498], [4.605, 3.704, 7.059], [4.592, 6.241, 9.961], [5.995, 5.0, 4.632], [6.776, 5.548, 7.624], [9.572, 6.144, 5.012], [2.198, 0.973, 9.657], [2.574, 7.99, 3.2], [2.807, 2.357, 1.497], [2.507, 10.476, 2.075]], "Hf": [[4.818, 0.613, 7.159], [8.291, 3.998, 2.813], [1.244, 4.263, 10.42], [5.861, 1.954, 1.691], [8.111, 3.204, 10.326]], "O": [[7.003, 7.231, 8.523], [7.351, 5.74, 3.543], [8.777, 2.519, 4.131], [6.18, 10.273, 8.638], [4.145, 0.881, 1.041], [6.4, 4.005, 6.352], [0.646, 4.047, 8.495], [2.849, 5.577, 10.317], [10.225, 2.732, 10.462], [4.412, 7.869, 9.109], [2.764, 1.332, 3.138], [5.672, 6.385, 6.06], [2.99, 0.385, 6.118], [9.902, 5.054, 3.562], [1.375, 2.818, 5.257], [9.445, 10.464, 2.416], [2.656, 7.626, 5.007], [10.054, 0.16, 5.455], [3.198, 4.812, 6.875], [8.422, 6.115, 6.507], [5.302, 6.263, 1.006], [8.006, 2.279, 1.567], [4.858, 9.241, 6.529], [4.302, 5.242, 4.007], [0.181, 5.781, 0.539], [6.255, 0.69, 3.358], [8.081, 7.599, 1.112], [8.256, 4.784, 0.91], [6.356, 3.4, 3.356], [3.556, 10.642, 8.947], [10.111, 7.904, 4.913], [9.373, 9.518, 7.874], [6.513, 10.532, 0.923], [1.56, 8.827, 7.324], [5.266, 4.936, 8.787], [1.466, 8.698, 10.334], [3.735, 9.082, 2.217], [6.782, 1.056, 6.382], [8.446, 1.762, 8.81], [4.656, 2.283, 8.224], [9.648, 2.99, 6.846], [4.366, 3.433, 1.467], [9.358, 10.156, 10.45], [1.469, 3.627, 1.671], [4.453, 2.337, 5.626], [8.05, 4.483, 8.706], [1.538, 0.712, 0.745], [1.356, 9.385, 3.098], [0.802, 0.965, 8.445], [0.304, 5.686, 6.208], [7.423, 8.779, 6.39], [6.195, 8.178, 3.294], [6.247, 2.518, 10.474], [2.271, 6.435, 2.286], [2.665, 2.716, 10.145], [9.732, 7.005, 8.895]], "Zn": [[3.7, 6.142, 5.622], [0.362, 10.358, 7.059], [8.29, 10.461, 6.193], [7.763, 2.688, 7.126], [2.997, 9.225, 5.987], [8.194, 9.491, 1.164], [3.995, 5.247, 2.127], [2.734, 8.77, 8.91], [10.314, 9.538, 3.9], [10.305, 2.15, 5.198], [8.235, 0.938, 3.184], [0.908, 7.481, 6.155], [8.063, 10.599, 9.089], [10.446, 8.804, 9.524], [5.532, 9.756, 2.477], [0.749, 5.213, 2.52], [1.425, 4.15, 6.615], [9.062, 6.388, 10.69], [5.105, 10.595, 10.284], [10.27, 0.811, 0.791], [1.725, 7.06, 0.455], [6.204, 8.047, 5.149], [6.196, 2.027, 4.772], [4.574, 3.336, 9.916], [9.798, 5.192, 7.834]]}}, "run_times": ["r²SCAN response to a field in our DFT code, 4 runs (100 atoms): 32 to 36 s each on one H100."]}